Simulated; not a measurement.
{"formula": "LaPdAuSi2", "space_group": "I-4m2", "property": "optical response and colour of a metal", "method": {"name": "r²SCAN", "program": "dft", "known_error": "In our tests on 21 metals, its reflectance near 633 nm missed the measured one by 4 percentage points in the median, but by 19 to 28 in copper, TiN and AuAl₂, and in an earlier test by 38 in VN."}, "notes": ["The spectrum is that of independent particles, without local fields or spin–orbit coupling. The free electrons' damping isn't calculated, but taken as 0.1 eV. The transitions between bands are smeared by 0.1 eV, and their lifetimes, which would smooth peaks and dips, are left out.", "A reflectance is a flat surface's at normal incidence, and the colour is that of its mirror reflection in daylight. They and ε are means over polarisations. The film is free-standing and has that mean ε, and the sunlight is AM1.5G. The sphere is far smaller than the wavelength, and a value for a range is a mean over photon energy.", "r²SCAN puts the filled d bands of Au too high, so any transitions from them begin too low, in a true metal by some tenths of an eV. r²SCAN misplaces the f levels of La, so the transitions from or to them are unreliable.", "The lowest plasmon is taken as the first energy at which ε₁ rises through zero with an ε₂ under 2, or under 5 if that zero is sharp. The strongest peak of energy loss can lie far higher. Over 8 eV ε₁ often grazes zero, so the plasmon can be many eV wide, and another zero could have counted. Its energy hasn't been tested against measurement."], "structure": {"cell": {"a": 4.322, "c": 10.116}, "sites": [["La", "2a", 0, 0, 0], ["Pd", "2c", 0, 0.5, 0.25], ["Au", "2d", 0, 0.5, 0.75], ["Si", "4e", 0, 0, 0.3821]], "relaxed_in": "r²SCAN", "starting_structure": "a calculated one from the Open Quantum Materials Database"}, "values": {"unscreened_plasma_energy_of_free_electrons_eV": 5.27, "least_unscreened_plasma_energy_over_polarisations_eV": 4.85, "polarisation_of_plasmon_and_onset": "along c", "lowest_plasmon_eV": 14.64, "interband_onset_eV": null, "reflectance_percent": {"450 nm": 47, "550 nm": 46, "633 nm": 48, "650 nm": 48}, "permittivity_at_633_nm": {"ε1": 0.59, "ε2": 14}, "interband_ε2": {"0.5 eV": 16, "0.75 eV": 24, "1 eV": 24, "1.25 eV": 17, "1.5 eV": 14, "2 eV": 14, "3 eV": 9.5, "5 eV": 8.0}, "colour_CIELAB": {"L*": 74, "a*": 0, "b*": 0, "C*": 0}, "sunlight_absorbed_by_an_opaque_piece_percent": 45, "daylight_through_a_10_nm_film_percent": 31, "width_of_hyperbolic_range_eV": 0.0, "absorption_of_a_small_sphere_in_water_um2_per_um3": {"400 to 700 nm": 19, "700 to 1350 nm": 7.6}, "mean_interband_ε2_from_800_to_2500_nm": 20}, "ground_state": {"method": "r²SCAN", "program": "dft", "energy_above_hull_meV_per_atom": 0, "magnetic_order": "none"}, "notes_on_the_results": {"notes": ["The free electrons' plasma energy is 5.27 eV (4.8 across c and 6.0 along c). The plasmon is given for light polarised along c, where the crystal conducts best. That polarisation's ε₁ first rises through zero at 2.90 eV, but with an ε₂ of 7.6 that is too damped to count as a plasmon. The lowest zero that is sharp, or has little loss, is the plasmon at 14.64 eV.", "Up to 8 eV, the mean ε₂ of the transitions between bands has a local peak of 27 at 0.9 eV. For light polarised along c, the ε₂ of the transitions between bands is already over 1 at 0.3 eV, the lowest energy that is looked at, so no onset is given. A clear window, in which it stays under 1 just above the plasmon, is looked for only where the plasmon lies under 5 eV.", "At 633 nm, by axis, ε is 1.6 + 15i across c and −1.4 + 13i along c.", "The absorption of a small sphere of it in water has no strong, clear peak between 0.5 and 5 eV, but rises to 49 μm² per μm³ by 5 eV. The sphere's plasmon needs ε₁ near −3.5 and a small ε₂.", "From 1.42 eV to 2.71 eV, ε₁ is negative for one polarisation and positive for another, and that is the widest of several such stretches. But to count as hyperbolic it has to be larger in size than ε₂ in both, and no such range is 0.05 eV wide. Within that stretch it comes nearest at 1.72 eV, where ε is 2.2 + 17i across c and −1.8 + 11i along c."]}, "run_times": {"this_property": ["r²SCAN single point with independent-particle optics (5 atoms, 600 k-points, 75 bands, k·p interpolation between the k-points): 51 s on 4 vCPUs (AMD EPYC)."]}}